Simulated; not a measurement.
{"formula": "SrAl2O4", "space_group": "P2_1", "property": "surface energy and band edges", "of": {"face": "(1 1 0)", "terminations": ["Sr, with Sr2O4 at 0.22 Å, Sr at 0.45 Å and AlO at 1.54 Å beneath it as cut", "O, with Al at 0.58 Å beneath it as cut"]}, "method": {"name": "r²SCAN on a slab", "program": "dft"}, "notes": ["The cut breaks 12.8 Sr–O (2.51 to 3.00 Å) and 4.6 Al–O (1.75 to 1.76 Å) bonds per nm², for the two new faces together.", "The slab's two sides differ, so its energy and stress are their means, and any pair of numbers is in the order of the terminations.", "The slab is bare and stoichiometric. A learned potential (PET-OMat) chose its cut.", "The remaining notes are on the crystal's structure and ground state.", "The gap in r²SCAN is typically 20 to 30% too narrow, by our tests."], "caution": "Some of these results are doubtful; see the notes after them.", "structure": {"cell": {"a": 5.163, "b": 8.809, "c": 8.446, "beta": 93.5}, "sites": [["Sr", "2a", 0.1991, 0, 0.0302], ["Sr", "2a", 0.2515, 0.993, 0.4898], ["Al", "2a", 0.2001, 0.3229, 0.3199], ["Al", "2a", 0.2224, 0.3247, 0.7081], ["Al", "2a", 0.2711, 0.6547, 0.2001], ["Al", "2a", 0.2882, 0.6619, 0.8099], ["O", "2a", 0.0626, 0.1983, 0.8284], ["O", "2a", 0.0977, 0.8275, 0.7941], ["O", "2a", 0.1015, 0.5092, 0.7323], ["O", "2a", 0.1182, 0.275, 0.513], ["O", "2a", 0.344, 0.5027, 0.3283], ["O", "2a", 0.3537, 0.6064, 0.0082], ["O", "2a", 0.4085, 0.1769, 0.2686], ["O", "2a", 0.4367, 0.8218, 0.264]], "relaxed_in": "r²SCAN", "starting_structure": "a measured one from the Crystallography Open Database", "slab": {"atoms": 140, "thickness_A": 22.2, "surface_cell": {"a": 8.45, "b": 10.21, "gamma": 88.2}}}, "values": {"mean_surface_energy_J_per_m2": null, "ionisation_energy_eV": null, "electron_affinity_eV": null}, "ground_state": {"method": "r²SCAN", "program": "dft", "energy_above_hull_meV_per_atom": 0, "magnetic_order": "none"}, "notes_on_the_results": {"notes": ["As cut, the slab has an electric field inside, from a polar cut or from charge that passes between its sides, and it wasn't relaxed. Another termination of this face needn't have one. Such a field tilts a slab's levels, and makes its energy depend on its thickness. So its figures are unreliable, and none is given as a value."], "on_the_method": {"known_error": "None applies, since it gives no value."}}, "run_times": {"this_property": ["The learned potential PET-OMat, first guess at the structure, which DFT may not use (28 atoms): 14 s on 4 vCPUs (AMD EPYC).", "The learned potential PET-OMat, screening and relaxations of candidate slabs, 6 runs: from 2.3 min (at most 128 atoms, 1 face) to 8.6 min (at most 128 atoms, 13 faces) on 16 vCPUs, summing to 30 min.", "r²SCAN single point, 19 runs: from 11 s (56 atoms, 4 k-points, cell with vacuum) to 12 min (84 atoms, 77 k-points, cell with vacuum) on 16 vCPUs, summing to 48 min.", "r²SCAN single point, 5 runs (28 atoms): from 10 s (32 k-points) to 35 s (36 k-points) on 4 vCPUs (AMD EPYC), summing to 1.8 min.", "r²SCAN relaxation in a fixed cell, 6 runs (cell with vacuum): from 92 s (56 atoms, 8 k-points, 8 steps) to 11 min (84 atoms, 8 k-points, 14 steps) on 16 vCPUs, summing to 24 min.", "r²SCAN single point with band energies, 3 runs (84 atoms, cell with vacuum): from 3.1 min to 7.8 min (both of those: 12 k-points, bands at 29 k-points) on 16 vCPUs, summing to 17 min.", "r²SCAN single point with band energies, 2 runs (28 atoms, bands at 1 k-point): 16 s (16 k-points) and 17 s (20 k-points) on 4 vCPUs (AMD EPYC).", "HSE06 single point with band energies (28 atoms, 16 k-points, bands at 1 k-point): 74 s on 16 vCPUs (AMD EPYC).", "HSE06 single point, 3 runs (56 atoms, cell with vacuum): from 6.6 min (4 k-points) to 15 min (6 k-points) on 16 vCPUs, summing to 32 min.", "Together these used 41 vCPU-hours.", "These runs were for 7 cuts of its faces together."]}}